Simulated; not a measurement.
{"formula": "Fe4ZnAl5", "space_group": "Pmmm", "property": "altermagnetism and spin splitting", "method": {"name": "r²SCAN", "program": "dft", "known_error": "Its classing of a given order agreed with a second analysis for all 137 antiferromagnets in our tests, so it is as sure as the calculated order and structure."}, "notes": ["The remaining notes are on the crystal's structure and ground state.", "r²SCAN puts the magnetic metals Cr, Fe and Co too low in energy beside many of their compounds, so one that has been made can seem unstable, most of all where that element is among its competing phases.", "r²SCAN can give a metal moments that are too large, or that the real one lacks, and can choose the wrong order."], "caution": "The crystal's structure or ground state is in some doubt; see the notes after the results.", "structure": {"cell": {"a": 2.79, "b": 3.366, "c": 13.772}, "sites": [["Fe", "2q", 0, 0, 0.2012], ["Fe", "2q", 0, 0, 0.401], ["Zn", "1a", 0, 0, 0], ["Al", "1h", 0.5, 0.5, 0.5], ["Al", "2t", 0.5, 0.5, 0.1092], ["Al", "2t", 0.5, 0.5, 0.3017]], "relaxed_in": "r²SCAN", "starting_structure": "a calculated one from the Alexandria database"}, "values": {"is_altermagnet": false, "largest_spin_moment_within_a_sphere_μB": 2.24}, "ground_state": {"method": "r²SCAN", "program": "dft", "energy_above_hull_meV_per_atom": 68, "magnetic_order": "antiferromagnetic"}, "notes_on_the_results": {"notes": ["In the calculated order, spins are opposed in all of the Fe2–Fe2 pairs at 2.73 Å and in all of the Fe1–Fe2 pairs at 2.75 Å. An element's sites are numbered as they come in the structure. The real crystal's pattern can be another.", "It isn't an altermagnet, since a translation takes one spin's atoms to the other's, which makes the two spins' bands the same at every k-point. None of the orders that were searched is one.", "The remaining notes are on the crystal's structure and ground state.", "The crystal's relaxation began in space group P4/mmm with 10 atoms in the primitive cell, and didn't keep that symmetry.", "Against the structure on which the magnetic orders were first compared, the lowest one's relaxation strains the crystal by up to 10.3%."]}}